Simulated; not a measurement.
{"material": "amorphous Dy₂Si₂O₇ on GaN", "family": "amorphous insulators on GaN and silicon carbide", "design": {"channel": "GaN", "host": "Dy", "guest": "Si", "share": 0.5, "nitrogen": 0}, "what": "one cell of amorphous Dy₂Si₂O₇", "formula": "Dy20O70Si20", "method": "Quenched from the melt with the learned potential PET-MAD, which also gave the vibrations, and relaxed with its cell in r²SCAN (our DFT code). The gap with vibrations is from one snapshot, so its difference from the gap at rest is noisy. A gap is at Γ. It passes over one filled level for every 20 anions, and up to as many empty ones that are spread over fewer than ten atoms. The optical permittivity is from r²SCAN in VASP.", "check_against_measurements": {"summary": "Barriers for holes were compared with 18 photoemission values from three groups, mostly of simple oxides on GaN. A change of insulator within one group's values was 0.63 eV off, against 1.03 eV for predicting no change, but among the metal oxides alone it was hardly better than predicting no change. Barriers for electrons failed the same check (1.6 eV off, no better than no change), and oxynitrides, the interface's own dipole and the other properties are unchecked.", "properties": {"barrier for holes": {"bar": "missed, with an error in a change of 0.63 eV, where 0.5 was allowed and predicting no change gives 1.03", "least_change_taken_as_resolved": "0.65 eV"}}, "failed": {"barrier for electrons": "an error in a change of 1.63 eV, against a bar of 0.50 and 1.60 for predicting no change"}}, "known_limit": "Against 12 measured cases on GaN and SiC, ten of this method's conduction edges were within about 0.8 eV, as often high as low. MgO's was about 3 eV too low, and that of an oxide of Al and Ti 1.5 eV too high. So a change in the barrier for electrons between insulators was no better than predicting none. Where our DFT code holds a lanthanide's 4f shell in the core, it uses pslibrary's PAW files with an added f projector. That projector was set by agreement with VASP, so a repeat in VASP isn't wholly independent.", "caveats": ["The learned potential treated Dy as Y. DFT has Dy with its 4f shell in the core, so the edges leave out any 4f levels.", "By our own rule, a cell is partly crystallised if its cations' strongest Bragg peak is over half a perfect crystal's. Glassy ones have 0.15 to 0.4 of it, and some lie between.", "The hybrid's gaps of these glasses can miss those of real films by about 2 eV either way. Silica's is 9.9 eV against a measured 8.9 (Afanas'ev and Stesmans, 2000), and MgO's barriers on GaN are 2.3 eV for holes and 0.1 for electrons, against a measured 1.2 and 2.8 (Supardan and colleagues, 2019)."], "quench_ps": 14.4, "partly_crystallised": false, "density_g_cm3": 5.399, "optical_permittivity_zz": 2.961, "gap_ev": {"r2scan": 4.832, "hse06": 5.898, "dielectric_dependent_pbe0": 7.475, "dielectric_dependent_pbe0_with_vibrations": 7.161}, "cations": {"Dy": {"anions_around": 6.7, "median_bond_angstrom": 2.318}, "Si": {"anions_around": 4.0, "median_bond_angstrom": 1.622}}, "largest_force_left_ev_angstrom": 0.057, "structure_from_learned_potential": {"lattice_angstrom": [[11.531, 0.0, 0.0], [0.0, 11.531, 0.0], [0.0, 0.0, 11.531]], "sites_fractional": [["O", 0.1226, 0.9793, 0.8463], ["Si", 0.5727, 0.0578, 0.4438], ["O", 0.4589, 0.897, 0.076], ["O", 0.0819, 0.742, 0.4884], ["O", 0.9705, 0.1014, 0.2583], ["Si", 0.9736, 0.0049, 0.1475], ["Si", 0.7814, 0.3741, 0.0896], ["Si", 0.41, 0.2092, 0.8162], ["Si", 0.5723, 0.3356, 0.2084], ["O", 0.6807, 0.1326, 0.4883], ["Dy", 0.2407, 0.8942, 0.9985], ["O", 0.69, 0.3592, 0.6432], ["O", 0.6646, 0.7949, 0.9811], ["O", 0.4325, 0.7604, 0.6469], ["O", 0.3046, 0.9284, 0.4144], ["O", 0.2233, 0.9838, 0.628], ["Dy", 0.352, 0.5155, 0.3725], ["O", 0.9981, 0.6528, 0.1525], ["O", 0.5064, 0.5982, 0.4479], ["O", 0.5036, 0.7662, 0.2528], ["Dy", 0.4685, 0.783, 0.4518], ["Dy", 0.9112, 0.8276, 0.5119], ["Dy", 0.0803, 0.4541, 0.169], ["O", 0.2186, 0.6866, 0.6633], ["O", 0.773, 0.7103, 0.1768], ["O", 0.2804, 0.7942, 0.1705], ["O", 0.8762, 0.595, 0.3421], ["Dy", 0.8054, 0.2493, 0.5618], ["O", 0.0053, 0.9297, 0.6613], ["O", 0.0982, 0.7632, 0.9602], ["Si", 0.3332, 0.7232, 0.74], ["Dy", 0.6453, 0.5133, 0.5359], ["O", 0.083, 0.5355, 0.9856], ["O", 0.8628, 0.1907, 0.7776], ["O", 0.4653, 0.1462, 0.406], ["Si", 0.8825, 0.4537, 0.339], ["O", 0.8708, 0.7432, 0.6904], ["Dy", 0.973, 0.8291, 0.8258], ["O", 0.6539, 0.4252, 0.129], ["O", 0.8227, 0.9258, 0.8789], ["Dy", 0.7988, 0.1054, 0.9511], ["O", 0.9779, 0.0794, 0.0263], ["O", 0.4109, 0.2357, 0.6782], ["O", 0.3506, 0.6131, 0.83], ["Si", 0.3776, 0.367, 0.6363], ["Dy", 0.4843, 0.0821, 0.0195], ["Dy", 0.146, 0.1642, 0.9669], ["Dy", 0.6574, 0.8753, 0.165], ["O", 0.4797, 0.4545, 0.6696], ["O", 0.9837, 0.2, 0.4633], ["O", 0.4002, 0.0709, 0.8321], ["Si", 0.9881, 0.2502, 0.7505], ["O", 0.0155, 0.4132, 0.3557], ["Dy", 0.4765, 0.9368, 0.7251], ["Si", 0.229, 0.0155, 0.4898], ["O", 0.8432, 0.9542, 0.1556], ["O", 0.8004, 0.2374, 0.0887], ["O", 0.1824, 0.5244, 0.4954], ["O", 0.2899, 0.7012, 0.4288], ["O", 0.9488, 0.8026, 0.3171], ["O", 0.3302, 0.8355, 0.8253], ["O", 0.6097, 0.9929, 0.8651], ["O", 0.7931, 0.4089, 0.4351], ["Si", 0.3521, 0.225, 0.4143], ["Dy", 0.3334, 0.3447, 0.1352], ["O", 0.7152, 0.7287, 0.5344], ["O", 0.7898, 0.436, 0.9637], ["O", 0.4996, 0.2463, 0.1245], ["O", 0.0812, 0.1498, 0.7002], ["O", 0.8688, 0.427, 0.1934], ["Si", 0.0197, 0.6573, 0.0078], ["O", 0.5623, 0.5571, 0.9183], ["Dy", 0.6254, 0.4103, 0.8051], ["Si", 0.7339, 0.7139, 0.6734], ["O", 0.9744, 0.3413, 0.6439], ["O", 0.896, 0.6778, 0.944], ["Si", 0.9823, 0.0777, 0.3995], ["O", 0.5226, 0.9641, 0.5385], ["O", 0.3573, 0.4658, 0.9845], ["O", 0.5317, 0.2521, 0.8745], ["O", 0.2461, 0.3943, 0.6785], ["Si", 0.8943, 0.6973, 0.2459], ["O", 0.6175, 0.9875, 0.3269], ["O", 0.2827, 0.2706, 0.3057], ["Dy", 0.2034, 0.4322, 0.8675], ["O", 0.2467, 0.5009, 0.2194], ["Si", 0.4276, 0.5798, 0.9479], ["O", 0.6958, 0.5855, 0.7114], ["O", 0.3686, 0.3477, 0.4924], ["O", 0.6592, 0.0527, 0.0899], ["O", 0.8737, 0.0003, 0.437], ["O", 0.2981, 0.2639, 0.8821], ["Si", 0.417, 0.7801, 0.1443], ["Dy", 0.724, 0.6158, 0.0113], ["Si", 0.6902, 0.8789, 0.8733], ["Dy", 0.1571, 0.828, 0.3128], ["O", 0.4264, 0.6756, 0.0496], ["Dy", 0.1128, 0.3441, 0.5153], ["O", 0.2864, 0.0694, 0.0443], ["O", 0.2524, 0.1553, 0.4907], ["O", 0.6602, 0.2693, 0.2904], ["O", 0.0543, 0.3053, 0.8593], ["O", 0.157, 0.3181, 0.0723], ["Si", 0.1088, 0.0116, 0.7092], ["Dy", 0.7522, 0.1171, 0.2552], ["O", 0.1004, 0.9985, 0.4243], ["O", 0.4738, 0.4167, 0.2637], ["Si", 0.19, 0.6612, 0.5247], ["O", 0.0889, 0.9272, 0.1564], ["O", 0.6601, 0.8134, 0.7496]]}, "structure_after_r2scan": {"lattice_angstrom": [[11.177, 0.147, 0.018], [0.147, 12.109, -0.196], [0.018, -0.196, 11.213]], "sites_fractional": [["O", 0.1231, 0.9574, 0.8439], ["Si", 0.5631, 0.057, 0.4568], ["O", 0.4551, 0.8902, 0.0667], ["O", 0.0726, 0.7536, 0.4867], ["O", 0.9893, 0.106, 0.2491], ["Si", 0.9904, 0.0083, 0.1406], ["Si", 0.7809, 0.3687, 0.107], ["Si", 0.4225, 0.2109, 0.8128], ["Si", 0.5832, 0.3137, 0.2517], ["O", 0.6572, 0.1201, 0.54], ["Dy", 0.2412, 0.8948, 0.9999], ["O", 0.681, 0.3592, 0.6488], ["O", 0.6732, 0.7982, 0.9732], ["O", 0.4336, 0.76, 0.6403], ["O", 0.2903, 0.9085, 0.406], ["O", 0.2138, 0.9908, 0.6283], ["Dy", 0.3575, 0.517, 0.4058], ["O", 0.0047, 0.6591, 0.1549], ["O", 0.5195, 0.6087, 0.4279], ["O", 0.5148, 0.7749, 0.2443], ["Dy", 0.4752, 0.7823, 0.4444], ["Dy", 0.9004, 0.8636, 0.5003], ["Dy", 0.0902, 0.4619, 0.173], ["O", 0.2083, 0.7092, 0.6752], ["O", 0.7693, 0.7078, 0.1657], ["O", 0.287, 0.7696, 0.1543], ["O", 0.8732, 0.6017, 0.339], ["Dy", 0.7822, 0.252, 0.5291], ["O", 0.9875, 0.9461, 0.6598], ["O", 0.1034, 0.7589, 0.9572], ["Si", 0.339, 0.7277, 0.742], ["Dy", 0.6266, 0.5037, 0.5391], ["O", 0.0932, 0.5407, 0.9908], ["O", 0.8363, 0.2176, 0.8204], ["O", 0.4637, 0.1503, 0.409], ["Si", 0.8839, 0.468, 0.3448], ["O", 0.8705, 0.7564, 0.6624], ["Dy", 0.9848, 0.8169, 0.8069], ["O", 0.6526, 0.4034, 0.1684], ["O", 0.8342, 0.9199, 0.8723], ["Dy", 0.8012, 0.0898, 0.961], ["O", 0.9943, 0.0795, 0.0198], ["O", 0.4289, 0.2608, 0.6805], ["O", 0.367, 0.6176, 0.8218], ["Si", 0.3557, 0.3602, 0.6188], ["Dy", 0.4828, 0.0797, 0.0208], ["Dy", 0.1542, 0.1742, 0.9674], ["Dy", 0.6618, 0.8745, 0.1652], ["O", 0.4372, 0.4616, 0.5899], ["O", 0.9942, 0.2111, 0.4585], ["O", 0.4026, 0.0805, 0.8129], ["Si", 0.9683, 0.254, 0.7722], ["O", 0.0219, 0.4328, 0.3655], ["Dy", 0.4762, 0.934, 0.722], ["Si", 0.2186, 0.0006, 0.4834], ["O", 0.8553, 0.9638, 0.1425], ["O", 0.7962, 0.236, 0.0941], ["O", 0.1693, 0.5401, 0.5218], ["O", 0.286, 0.6954, 0.4337], ["O", 0.9324, 0.809, 0.3108], ["O", 0.3427, 0.8348, 0.8322], ["O", 0.6129, 0.9922, 0.8701], ["O", 0.7926, 0.4259, 0.4409], ["Si", 0.3328, 0.2061, 0.3939], ["Dy", 0.3552, 0.3512, 0.1428], ["O", 0.7042, 0.7911, 0.5101], ["O", 0.788, 0.4358, 0.9848], ["O", 0.5189, 0.2301, 0.1546], ["O", 0.0614, 0.1428, 0.746], ["O", 0.8784, 0.4229, 0.2014], ["Si", 0.0269, 0.6592, 0.005], ["O", 0.5798, 0.5253, 0.8929], ["Dy", 0.6752, 0.3561, 0.8339], ["Si", 0.7281, 0.7397, 0.6396], ["O", 0.9491, 0.3234, 0.6535], ["O", 0.9021, 0.6695, 0.9314], ["Si", 0.9872, 0.0928, 0.3939], ["O", 0.4958, 0.9631, 0.5322], ["O", 0.3695, 0.4732, 0.9856], ["O", 0.5472, 0.2333, 0.8858], ["O", 0.2299, 0.3855, 0.6873], ["Si", 0.8889, 0.6987, 0.2444], ["O", 0.6227, 0.9959, 0.3343], ["O", 0.2831, 0.2345, 0.2678], ["Dy", 0.2048, 0.4252, 0.8816], ["O", 0.2613, 0.4884, 0.2387], ["Si", 0.447, 0.5706, 0.9342], ["O", 0.6908, 0.6177, 0.667], ["O", 0.3053, 0.3213, 0.483], ["O", 0.6587, 0.0422, 0.094], ["O", 0.858, 0.0421, 0.4204], ["O", 0.313, 0.2663, 0.8906], ["Si", 0.4291, 0.7718, 0.1289], ["Dy", 0.7234, 0.6219, 0.9915], ["Si", 0.6964, 0.8811, 0.8677], ["Dy", 0.1553, 0.8107, 0.3051], ["O", 0.4746, 0.6671, 0.0376], ["Dy", 0.095, 0.3647, 0.5289], ["O", 0.287, 0.0658, 0.0364], ["O", 0.2426, 0.128, 0.4651], ["O", 0.6819, 0.2568, 0.3382], ["O", 0.0465, 0.3165, 0.8713], ["O", 0.1734, 0.3332, 0.067], ["Si", 0.0972, 0.0122, 0.7173], ["Dy", 0.7549, 0.1071, 0.2521], ["O", 0.0796, 0.9888, 0.4285], ["O", 0.4777, 0.386, 0.3156], ["Si", 0.179, 0.6728, 0.5326], ["O", 0.1007, 0.9233, 0.1559], ["O", 0.6569, 0.8253, 0.7394]]}, "run_times": ["r²SCAN and HSE06 on the channel's crystal in our DFT code (4 atoms): 11 s on 16 vCPUs (Intel Xeon).", "melt, quench and vibrations of the glass with PET-MAD, 6 runs (110 atoms): 1,764 to 3,794 s each on 4 vCPUs (AMD EPYC).", "r²SCAN relaxation of the glass in our DFT code, 6 runs (110 atoms): 126 to 556 s each on 16 vCPUs (AMD EPYC, Intel Xeon).", "levels of the glass in our DFT code, once with HSE06 and twice with dielectric-dependent PBE0, 6 runs (110 atoms): 210 to 660 s each on 16 vCPUs (AMD EPYC, Intel Xeon).", "melt and quench of the insulator on the channel with PET-MAD, 10 runs (287 atoms): 1,273 to 1,642 s each on 16 vCPUs (AMD EPYC, Intel Xeon).", "r²SCAN relaxation of the stack in our DFT code, 10 runs (377 atoms): 651 to 1,443 s each on 16 vCPUs (Intel Xeon)."]}